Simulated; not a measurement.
{"formula": "Y2Co3IrP4", "space_group": "P-4m2", "property": "electric field gradients and quadrupole couplings", "method": {"name": "r²SCAN", "program": "dft", "known_error": "These runs use the DFT code's usual PAW data, as the ground state did."}, "notes": ["The gradients are for atoms at rest. Vzz is the tensor's principal value of largest size. A coupling is the size of eQVzz/h, for the isotope's tabulated quadrupole moment Q (Stone, IAEA, INDC(NDS)-0833, 2021). A site's number counts its element's sites in the structure's order.", "Spin–orbit coupling is left out, which can move the gradients at and beside Ir. In our tests it moved some heavy elements' by next to nothing, and Bi's in Bi₂Se₃ by over half.", "The gradients are those of the magnetic state, whose order, uneven filling of the orbitals or slight distortion can give a site a gradient or an asymmetry that the structure's symmetry forbids. Where it makes a site's atoms differ, the largest is given. An NQR line leaves out the hyperfine field of that order, which would split it.", "The remaining notes are on the crystal's structure and ground state.", "r²SCAN puts the magnetic metals Cr, Fe and Co too low in energy beside many of their compounds, so one that has been made can seem unstable, most of all where that element is among its competing phases."], "caution": "Some of these results are doubtful; see the notes after them.", "values": {"sites": {"Y": {"Vzz_1e21_V_per_m2": -0.94, "asymmetry": 0.8}, "Co1": {"Vzz_1e21_V_per_m2": -6.1, "asymmetry": 0.02, "isotope": "59Co", "quadrupole_coupling_size_MHz": 61.9, "highest_NQR_line_MHz": 13.3}, "Co2": {"Vzz_1e21_V_per_m2": -2.24, "asymmetry": 0.15, "isotope": "59Co", "quadrupole_coupling_size_MHz": 22.7, "highest_NQR_line_MHz": 4.86}, "Ir": {"Vzz_1e21_V_per_m2": -11.5, "asymmetry": 0.07, "Vzz_axis": "along c", "isotope": "191Ir", "quadrupole_coupling_size_MHz": 227, "highest_NQR_line_MHz": 114}, "P1": {"Vzz_1e21_V_per_m2": -3.69, "asymmetry": 0.02}, "P2": {"Vzz_1e21_V_per_m2": -3.69, "asymmetry": 0.01}, "P3": {"Vzz_1e21_V_per_m2": -1.84, "asymmetry": 0.28}}}, "structure": {"cell": {"a": 3.936, "c": 9.151}, "sites": [["Y", "2g", 0, 0.5, 0.2622], ["Co", "1a", 0, 0, 0], ["Co", "2g", 0, 0.5, 0.61], ["Ir", "1b", 0.5, 0.5, 0], ["P", "1c", 0.5, 0.5, 0.5], ["P", "1d", 0, 0, 0.5], ["P", "2g", 0, 0.5, 0.8537]], "relaxed_in": "r²SCAN", "starting_structure": "a calculated one from the Alexandria database"}, "ground_state": {"method": "r²SCAN", "program": "dft", "energy_above_hull_meV_per_atom": 37, "magnetic_order": "antiferromagnetic"}, "notes_on_the_results": {"notes": ["By Löwdin's projections in the DFT code, Ir's d orbitals hold 8.09 electrons, and dxy + dx²−y² − (dxz + dyz)/2 − dz² is −0.08, with z along the axis of Vzz. These counts move charge from anions to cations, so they compare only between sites with like neighbours, and to about 0.03 electron. A positive imbalance makes Vzz more positive, but uneven p orbitals, which aren't counted, often outweigh it.", "The gradient at Ir is less sure than the known error says.", "At Y, Co1, Co2, P1, P2 and P3, a coarser mesh of k-points may change the gradient by up to a quarter, or by 0.04 × 10²¹ V/m² where it is small.", "Where the asymmetry is near 1, Vzz's sign and axis say little.", "The remaining notes are on the crystal's structure and ground state.", "DFT often gives a metal weak moments that the real one lacks, so this one's may not be real."]}, "run_times": {"this_property": ["r²SCAN single point with electric field gradients (20 atoms, 660 k-points, spin-polarised): 2.2 min on 16 vCPUs (Intel Xeon).", "r²SCAN single point with electric field gradients on a coarser k-mesh as a check (20 atoms, 320 k-points, spin-polarised): 2.9 min on 16 vCPUs (Intel Xeon).", "r²SCAN single point (20 atoms, 384 k-points, spin-polarised): 1.7 min on 16 vCPUs (AMD EPYC).", "Together these used 1.8 vCPU-hours."]}}